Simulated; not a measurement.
{"reaction": "W(OEt)5 → W(OEt)4 + OEt", "what": "Loss of OEt from pentaethoxotungsten as a radical, in the gas", "ligands": {"OEt": "ethoxo"}, "about": "Each species is calculated as one uncharged molecule in vacuum, in its lowest form found, whatever its form in a real solid, liquid or vapour. Molecules are chosen to fill series, and some have never been made.", "series": ["Loss of OEt from M(OEt)5 as a radical, in the gas", "Loss of X from WX5 as a radical, in the gas"], "method": {"program": "The DFT code, in Gaussian basis sets, with all electrons and scalar relativity (X2C).", "structures": "Shapes, conformers and spins were searched with the learned potential OrbMol-v2. The lowest few of each spin were then relaxed in PBE0-D3(BJ), which also gave the harmonic vibrations. That used x2c-TZVPPall on C and H, and the energies' basis on other atoms.", "energies": "Single points on those structures, each with a search for lower electronic states, in x2c-TZVPPall (quadruple zeta from K on) with added diffuse functions, and with no counterpoise correction. Open shells are unrestricted, and so is a singlet where that lowers it. Each species has the spin that is lowest in ωB97M-V, which is the main method. ωB97M(2) is a double hybrid. Its second-order term can fail badly for a partly filled d shell, above all in the first row.", "thermal_terms": "An ideal gas at 1 bar, of rigid rotors with PBE0-D3(BJ)'s unscaled harmonic vibrations. The entropy of modes under about 100 cm⁻¹ is damped by Grimme's formula. Only one conformer counts, so entropies and free energies of floppy molecules are rough. All the methods share these terms, and the spin–orbit shift.", "charges_and_bond_orders": "Intrinsic charges and spin populations come from the DFT code's own form of intrinsic atomic orbitals, and bond orders are Wiberg–Mayer indices in similar orbitals.", "spin_orbit_coupling": "Its shift is that of self-consistent two-component PBE0, in a triple-zeta basis with spin–orbit core potentials on heavy atoms. A light degenerate radical has its first-order lowering instead, and a free F, Cl or Br atom has its hydride's shift plus that lowering (an atom's from the DFT code's built-in PBE atom)."}, "check_against_measurements": "This reaction counts as unchecked, as the check had too few cases like it. On 30 measured transition metals' bond enthalpies (nearly all to F, Cl or methyl, and none of them to Zr or Hf), ωB97M-V is off by a mean of 18 kJ/mol (4.8%), and passes the marks that were set beforehand.", "check_of_the_search": "Of 139 random reactions that were searched again, with 2.5 times the effort and other random starts, 0 of 263 species and 2 of 32 saddles came out over 4 kJ/mol lower. The largest fall in a barrier was 41 kJ/mol (13%). The reaction enthalpies moved by a mean of 0.1 kJ/mol (0.04%). That leaves out 1 whose repeat hadn't ended.", "products_less_reactants": {"enthalpy_at_298_K_kJ_per_mol": {"ωB97M-V": 313.3, "PBE0-D3(BJ)": 311.2, "r²SCAN-D4": 313.3, "ωB97M(2)": 319.2}, "agreement": "The 4 values agree on its sign. They span 8 kJ/mol, or 3% of ωB97M-V's.", "its_parts_kJ_per_mol": {"ωB97M-V electronic energy": 327.5, "spin–orbit shift": -1.5, "PBE0-D3(BJ) zero-point energy": -15.7, "heating to 298 K": 3.1}, "PBE0-D3(BJ)_entropy_at_298_K_J_per_mol_K": 199, "ωB97M-V_Gibbs_energy_at_1_bar_kJ_per_mol": {"298 K": 254, "500 K": 213, "700 K": 173}, "D3(BJ)_dispersion's_part_of_PBE0's_value_kJ_per_mol": 25.7}, "the_broken_bond_in_PBE0-D3(BJ)": {"ligand": "OEt", "distances_Å": {"W–O": 1.938}, "bond_order": 0.79, "relaxed_force_constant_N_per_m": 326, "ligand's_intrinsic_charge_e": -0.42, "ligand's_Bader_charge_e": -0.59, "electronic_energy_to_part_the_unrelaxed_fragments_kJ_per_mol": 473, "their_relaxation_afterwards_kJ_per_mol": {"the rest": -141, "the ligand": -7}}, "ceilings_on_the_rate": {"method": "A rough ceiling, as no path was searched: the equilibrium constant, times the rate at which the two products would rejoin if every collision of hard spheres 5 Å across did so, and at most kT/h. A barrier to rejoining, a change of spin or the need to line up makes the real rate lower, perhaps by powers of ten. It's the forward rate alone, in the high-pressure limit, so a small molecule at a reactor's pressure can be far slower, and a surface far faster. The rates aren't checked against measurements, and an error of 10 kJ/mol changes one 8-fold at 300 °C. The methods share their entropies, whose error can be tenfold too, and isn't in the spread.", "200 °C": {"log10_of_the_rate_per_s": {"ωB97M-V": -14.3, "PBE0-D3(BJ)": -14.1, "r²SCAN-D4": -14.3, "ωB97M(2)": -15.0}, "spread_across_methods_in_powers_of_ten": 0.9, "in_ωB97M-V": {"set_by": "the products' parting", "ΔH_kJ_per_mol": 312, "log10_of_the_prefactor_of_exp(−ΔH/RT)_per_s": 20.1}}, "300 °C": {"log10_of_the_rate_per_s": {"ωB97M-V": -8.4, "PBE0-D3(BJ)": -8.2, "r²SCAN-D4": -8.4, "ωB97M(2)": -8.9}, "spread_across_methods_in_powers_of_ten": 0.7, "in_ωB97M-V": {"set_by": "the products' parting", "ΔH_kJ_per_mol": 311, "log10_of_the_prefactor_of_exp(−ΔH/RT)_per_s": 20.0}}, "400 °C": {"log10_of_the_rate_per_s": {"ωB97M-V": -4.2, "PBE0-D3(BJ)": -4.0, "r²SCAN-D4": -4.2, "ωB97M(2)": -4.6}, "spread_across_methods_in_powers_of_ten": 0.6, "in_ωB97M-V": {"set_by": "the products' parting", "ΔH_kJ_per_mol": 310, "log10_of_the_prefactor_of_exp(−ΔH/RT)_per_s": 19.9}}}, "species": [{"species": "W(OEt)5", "name": "pentaethoxotungsten", "formula": "C10H25O5W", "spin": "doublet", "⟨S²⟩_in_ωB97M-V": 0.753, "starts_relaxed": {"by the learned potential": 68, "by DFT, until clearly higher": 2}, "in_PBE0-D3(BJ)": {"bonds_to_the_centre": [{"ligand": "OEt", "count": 1, "distances_Å": {"W–O": 1.938}, "bond_order": 0.79, "relaxed_force_constant_N_per_m": 326, "ligand's_intrinsic_charge_e": -0.42}, {"ligand": "OEt", "count": 2, "distances_Å": {"W–O": 1.884}, "bond_order": 0.92, "relaxed_force_constant_N_per_m": 387, "ligand's_intrinsic_charge_e": -0.35}, {"ligand": "OEt", "count": 1, "distances_Å": {"W–O": 1.928}, "bond_order": 0.82, "relaxed_force_constant_N_per_m": 345, "ligand's_intrinsic_charge_e": -0.4}, {"ligand": "OEt", "count": 1, "distances_Å": {"W–O": 1.855}, "bond_order": 0.96, "relaxed_force_constant_N_per_m": 414, "ligand's_intrinsic_charge_e": -0.3}], "angles_degrees": {"O–W–O": [87, 88, 93, 95, 119, 122, 171]}, "centre's_charge_e": {"intrinsic": 1.81, "Bader": 2.8}, "centre's_intrinsic_spin_population": 0.89, "dipole_moment_D": 1.22, "highest_filled_level_eV": -4.63, "orbital_gap_eV": 3.37, "zero_point_energy_kJ_per_mol": 925.8, "entropy_at_298_K_J_per_mol_K": 679, "strongest_harmonic_infrared_bands_[cm⁻¹,km/mol]": [[562, 201], [1089, 478], [1123, 332], [3046, 302], [3126, 194]], "atoms_Å": "W 0.000 0.000 0.000; C -1.713 1.649 -3.140; C -0.860 0.426 -2.882; O 0.036 0.656 -1.824; H -1.087 2.518 -3.350; H -2.331 1.866 -2.267; H -2.373 1.484 -3.995; H -0.273 0.185 -3.776; H -1.504 -0.434 -2.664; C -0.224 3.799 -0.076; C 0.946 2.852 -0.192; O 0.698 1.665 0.540; H -0.435 4.028 0.970; H -0.011 4.733 -0.599; H -1.117 3.355 -0.519; H 1.848 3.301 0.236; H 1.141 2.608 -1.238; C 1.886 -0.668 3.055; C 0.532 0.005 2.980; O -0.207 -0.429 1.868; H 2.495 -0.406 2.187; H 2.420 -0.352 3.954; H 1.776 -1.753 3.080; H 0.661 1.093 2.927; H -0.049 -0.221 3.881; C -3.307 0.949 1.366; C -2.861 -0.378 0.798; O -1.868 -0.190 -0.197; H -4.109 0.802 2.093; H -3.674 1.605 0.575; H -2.475 1.444 1.871; H -3.696 -0.889 0.310; H -2.474 -1.021 1.591; C 3.303 -0.956 -1.258; C 2.002 -1.698 -1.448; O 1.107 -1.438 -0.382; H 3.132 0.122 -1.265; H 3.995 -1.196 -2.068; H 3.770 -1.231 -0.312; H 1.525 -1.403 -2.387; H 2.166 -2.778 -1.466"}}, {"species": "W(OEt)4", "name": "tetraethoxotungsten", "formula": "C8H20O4W", "spin": "singlet", "spins_tried": ["singlet", "triplet"], "starts_relaxed": {"by the learned potential": 114, "by DFT, until clearly higher": 5}, "in_PBE0-D3(BJ)": {"bonds_to_the_centre": [{"ligand": "OEt", "count": 2, "distances_Å": {"W–O": 1.845}, "bond_order": 1.02, "relaxed_force_constant_N_per_m": 415, "ligand's_intrinsic_charge_e": -0.28}, {"ligand": "OEt", "count": 2, "distances_Å": {"W–O": 1.865}, "bond_order": 0.96, "relaxed_force_constant_N_per_m": 345, "ligand's_intrinsic_charge_e": -0.32}], "angles_degrees": {"O–W–O": [88, 90, 96, 165, 166]}, "centre's_charge_e": {"intrinsic": 1.21, "Bader": 2.2}, "dipole_moment_D": 1.54, "highest_filled_level_eV": -4.94, "orbital_gap_eV": 4.27, "zero_point_energy_kJ_per_mol": 740.9, "entropy_at_298_K_J_per_mol_K": 599, "strongest_harmonic_infrared_bands_[cm⁻¹,km/mol]": [[573, 289], [1162, 904], [1177, 314], [1182, 259], [3022, 198]], "atoms_Å": "W 0.000 0.000 0.000; C 1.998 -2.579 -1.928; C 1.361 -2.699 -0.562; O 1.149 -1.444 0.018; H 1.349 -2.017 -2.600; H 2.165 -3.572 -2.351; H 2.956 -2.063 -1.863; H 2.002 -3.272 0.114; H 0.395 -3.212 -0.631; C -1.179 2.822 -2.455; C -1.931 1.935 -1.489; O -1.080 1.436 -0.500; H -0.721 3.661 -1.928; H -0.390 2.256 -2.951; H -1.857 3.217 -3.214; H -2.400 1.102 -2.024; H -2.727 2.500 -0.992; C -3.157 -2.211 0.835; C -2.798 -1.302 -0.319; O -1.414 -1.145 -0.422; H -2.703 -3.195 0.704; H -4.240 -2.334 0.898; H -2.798 -1.789 1.775; H -3.161 -1.723 -1.263; H -3.270 -0.321 -0.189; C 0.881 2.288 2.933; C 1.209 2.417 1.463; O 1.166 1.177 0.819; H -0.125 1.886 3.063; H 1.586 1.620 3.428; H 0.931 3.266 3.416; H 2.214 2.827 1.327; H 0.498 3.088 0.966"}}, {"species": "OEt", "name": "ethoxyl radical", "formula": "C2H5O", "smiles": "CC[O]", "spin": "doublet", "⟨S²⟩_in_ωB97M-V": 0.754}], "run_times": ["search over shapes, conformers and spins, with the learned potential OrbMol-v2, 3 runs (8 to 41 atoms): 22 to 1,347 s each on 4 vCPUs (AMD EPYC).", "PBE0-D3(BJ) relaxations and vibrations, in the DFT code, 2 runs (33 to 41 atoms): 1,064 to 6,740 s each on 16 vCPUs (AMD EPYC).", "single points in four functionals, with PBE0's charges and bond orders, in the DFT code, 2 runs (33 to 41 atoms): 657 to 697 s each on 16 vCPUs (AMD EPYC).", "PBE0-D3(BJ) relaxations and vibrations, in the DFT code (8 atoms): 45 s on 4 vCPUs (AMD EPYC).", "single points in four functionals, with PBE0's charges and bond orders, in the DFT code (8 atoms): 31 s on 4 vCPUs (AMD EPYC).", "PBE0 single points without and with spin–orbit coupling, in the DFT code, 2 runs (33 to 41 atoms): 63 to 278 s each on 16 vCPUs (AMD EPYC).", "PBE0 single points without and with spin–orbit coupling, in the DFT code (8 atoms): 19 s on 4 vCPUs (AMD EPYC).", "PBE0-D3(BJ) single points of the two unrelaxed fragments, in the DFT code (33 atoms): 126 s on 16 vCPUs (AMD EPYC)."]}